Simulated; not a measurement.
{"formula": "Rb4U3SnO12", "space_group": "Im-3m", "property": "effective masses", "method": {"name": "r²SCAN without spin–orbit coupling or phonons, as the bare bands' conductivity masses, averaged over each edge's carriers at 300 K", "program": "The DFT code and BoltzTraP2 26.3.1"}, "notes": ["The distance to the next band is the least at one k-point, among the states within 0.1 eV of the edge.", "A density-of-states mass gives the effective density of states at 300 K, and can lie under the conductivity mass where a band isn't parabolic.", "Values are capped at 50 mₑ. A heavier mass is only rough, and the interpolation's noise can make it far too light.", "The calculated cell is nearly 4 copies of a smaller one. That folds the bands, so the next band can be the same one, brought from another wavevector.", "In reality an actinide's 5f bands are much changed by spin–orbit coupling and by correlation, which are left out, so the figures for any edge that is made of them are only a rough guide.", "The remaining notes are on the crystal's structure and ground state.", "Where empty 5f levels set the gap, that in r²SCAN can be far narrower than a hybrid functional's, and we haven't tested it against measurement.", "With spin–orbit coupling a gap in r²SCAN is usually too narrow, so it needn't be nearer the real one than the gap without."], "caution": "Some of these results are doubtful; see the notes after them.", "values": {"electron_mass_mₑ": "over 50", "electron_density_of_states_mass_mₑ": 21, "effective_density_of_conduction_states_at_300_K_per_cm3": 2.4e+21, "distance_to_the_next_conduction_band_eV": 0.0, "hole_mass_mₑ": 43, "hole_density_of_states_mass_mₑ": 13, "effective_density_of_valence_states_at_300_K_per_cm3": 1.1e+21, "distance_to_the_next_valence_band_eV": 1.19}, "structure": {"cell": {"a": 8.737}, "sites": [["Rb", "8c", 0.25, 0.25, 0.25], ["U", "6b", 0, 0.5, 0.5], ["Sn", "2a", 0, 0, 0], ["O", "12d", 0.25, 0, 0.5], ["O", "12e", 0.2774, 0, 0]], "relaxed_in": "r²SCAN", "starting_structure": "a calculated one from the Alexandria database"}, "ground_state": {"method": "r²SCAN", "program": "dft", "energy_above_hull_meV_per_atom": 79, "magnetic_order": "none"}, "notes_on_the_results": {"notes": ["Electrons: 67 mₑ in all directions. Their density-of-states mass, with all bands and valleys, is 21.2 mₑ. At the edge's own wavevector, the next band lies 0.04 eV higher. Among the states within 0.1 eV of the edge, that vertical distance falls to zero.", "The gap of these bands, 1.18 eV, is well under HSE06's with spin–orbit coupling, 2.14, so their edges may be other states than the real ones, or have other shapes."], "on_the_method": {"known_error": "We have no test on bands as narrow as its electrons' and holes', whose masses depend strongly on the functional, and whose real carriers often hop as small polarons."}}, "run_times": {"this_property": ["r²SCAN single point with band energies, 2 runs (20 atoms, 3×3×3 k-mesh): 12 s (bands at 16 k-points) and 23 s (bands at 22 k-points) on 4 vCPUs (Intel Xeon).", "r²SCAN single point with band energies, 2 runs (20 atoms, 3×3×3 k-mesh, bands at 320 k-points): 18 to 35 s each on 16 vCPUs.", "BoltzTraP2, band interpolation and Boltzmann transport (20 atoms, 7 bands, 18 irreducible k-points): 4 s on 4 vCPUs (AMD EPYC).", "Together these used 17 vCPU-minutes."]}}